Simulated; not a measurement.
{"formula": "Eu3Ga2P4", "space_group": "C2/c", "property": "band gap", "method": {"name": "HSE06, without phonons or spin–orbit coupling", "program": "our DFT code", "known_error": "In our tests on three rock-salt chalcogenides of divalent europium, HSE06's gap was 1 to 1.5 eV narrower than the measured one, and we have no test on its other compounds."}, "notes": ["The least direct gap is taken within one spin.", "With divalent europium this gap depends on the code: VASP's is usually about 0.3 eV narrower than our DFT code's.", "HSE06's band edges were sought on its k-mesh, at points where the ground state's bands lie at or near their edges, and where its own levels pointed to a narrower gap. So a place that symmetry doesn't fix is usually taken from those bands, and is only rough.", "HSE06 with spin–orbit coupling isn't set up here for magnets.", "Coordinates of k are in the reciprocal axes of the conventional cell.", "The remaining notes are on the crystal's structure and ground state.", "r²SCAN can make the volume of a compound of divalent Eu 5% too small.", "r²SCAN can choose the wrong magnetic order in a metal."], "caution": "The crystal's structure or ground state is in some doubt; see the notes after the results.", "values": {"band_gap_eV": 0.81, "gap_type": "indirect, but nearly direct", "valence_top_at": "Γ", "conduction_bottom_at": "near k = (0.24, 0, −0.04)", "least_direct_gap_eV": 0.82, "least_direct_gap_at": "Γ", "band_gap_with_spin_orbit_eV": null}, "structure": {"cell": {"a": 12.906, "b": 10.056, "c": 6.53, "beta": 90.76}, "sites": [["Eu", "4e", 0, 0.1005, 0.25], ["Eu", "8f", 0.1212, 0.373, 0.9688], ["Ga", "8f", 0.2033, 0.1215, 0.5887], ["P", "8f", 0.116, 0.3253, 0.4769], ["P", "8f", 0.1558, 0.0855, 0.9339]], "relaxed_in": "r²SCAN", "starting_structure": "a measured one from the Crystallography Open Database"}, "ground_state": {"method": "r²SCAN", "program": "our DFT code", "energy_above_hull_meV_per_atom": 5, "band_gap_eV": 0.0, "magnetic_order": "ferromagnetic"}, "notes_on_the_results": {"notes": ["At their nearest, the two edges' k-points lie 0.12 Å⁻¹ apart.", "Both edges belong to the majority spin.", "The structure was relaxed as a metal's, since r²SCAN leaves it no gap.", "The remaining notes are on the crystal's structure and ground state.", "The crystal lies 5 meV per atom above another structure of this formula, one built by analogy with a form of Eu₃In₂P₄, in space group Pnnm.", "r²SCAN puts europium's filled 4f states too high, which often closes a gap, and then makes its magnetic order unreliable. In that functional the crystal's electrons nearly fill whole bands, so the real one may well be a semiconductor."]}, "run_times": {"this_property": ["Our DFT code, HSE06 single point with band energies, 2 runs (18 atoms, 36 k-points, spin-polarised): 86 s (bands at 5 k-points) and 1.7 min (bands at 11 k-points) on 32 vCPUs (AMD EPYC).", "Our DFT code, PBEsol+U single point, 2 runs (18 atoms, 9 k-points, spin-polarised): 11 to 12 s each on 4 vCPUs (AMD EPYC).", "Our DFT code, PBEsol+U search for the lowest filling of the orbitals (18 atoms, 9 k-points, spin-polarised, light settings): 61 s on 4 vCPUs (AMD EPYC).", "Our DFT code, HSE06 single point with band energies (18 atoms, 36 k-points, bands at 11 k-points, spin-polarised): 12 min on 32 vCPUs (AMD EPYC).", "Together these used 8.0 vCPU-hours."]}}